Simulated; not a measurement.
{"formula": "Li3PS4", "space_group": "Pmn2_1", "property": "phonon spectrum", "method": {"name": "harmonic phonons by finite displacements in r²SCAN", "program": "The DFT code for the forces and phonopy 4.13 for the interpolation, with our own scripts for the force constants and sums", "known_error": "In our tests of r²SCAN on insulators without moments, the highest optical frequency at Γ, without any longitudinal shift, was typically 1.3% from the measured one (91 crystals) and the entropy at 298 K 1.2% (62), with nine in ten within about 6 and 4%, but one soft polar mode was 30% too low."}, "notes": ["The force constants are from frozen waves at 8 distinct wavevectors, on a superlattice that is at least 12 Å across.", "The LO–TO splitting is from Born charges and ε∞ found by perturbation theory with r²SCAN.", "The optical frequencies at Γ are without the shift of the longitudinal modes.", "The sums over the modes are given whether or not the crystal survives to each temperature, and leave out anharmonicity and thermal expansion.", "An instability between the calculated wavevectors could be missed, as could a weak one to a uniform strain.", "The Debye temperature is that of a Debye spectrum with the same mean frequency, and can lie far from the usual one, which rests on the sound waves.", "The dispersion's lines are in the reciprocal axes of the conventional cell, and run from Γ up to the wave that doubles the primitive cell. A point with * is interpolated, which is least sure for the lowest branches, and can make a real mode imaginary. At ζ = 0 the longitudinal modes have their shift for that direction.", "Wavevectors q are in the reciprocal axes of the conventional cell.", "The remaining notes are on the crystal's structure and ground state.", "The gap in r²SCAN is typically 20 to 30% too narrow, by our tests."], "structure": {"cell": {"a": 7.732, "b": 6.578, "c": 6.188}, "sites": [["Li", "2a", 0, 0.1467, 0], ["Li", "4b", 0.2435, 0.3162, 0.4904], ["P", "2a", 0, 0.8181, 0.4898], ["S", "2a", 0, 0.1117, 0.6001], ["S", "2a", 0, 0.8096, 0.1583], ["S", "4b", 0.2177, 0.6727, 0.5993]], "relaxed_in": "r²SCAN", "starting_structure": "a calculated one from the Materials Cloud three-dimensional crystals database, as copied in the data set Massive Atomic Diversity"}, "values": {"has_imaginary_modes": false, "highest_frequency_cm-1": 592, "optical_frequencies_at_gamma_cm-1": [77, 84, 88, 102, 109, 112, 116, 157, 172, 176, 181, 187, 188, 227, 230, 238, 248, 253, 256, 259, 281, 309, 313, 333, 339, 340, 341, 357, 360, 364, 368, 374, 376, 381, 394, 398, 400, 420, 447, 533, 536, 538, 553, 557, 561], "highest_longitudinal_frequency_at_gamma_cm-1": 590, "frequencies_at_zone_boundary_cm-1": {"q = (0, 1/2, 0)": [49, 58, 75, 78, 90, 90, 94, 96, 113, 119, 129, 132, 187, 188, 194, 201, 222, 240, 241, 246, 246, 254, 256, 264, 308, 315, 340, 343, 344, 345, 361, 362, 363, 371, 374, 381, 389, 398, 401, 402, 439, 449, 536, 542, 543, 545, 562, 592], "q = (1/2, 0, 0)": [59, 59, 64, 64, 89, 89, 93, 93, 144, 144, 152, 152, 176, 176, 181, 181, 225, 225, 231, 231, 266, 266, 299, 299, 304, 304, 337, 337, 343, 343, 356, 356, 364, 364, 364, 364, 393, 393, 406, 406, 441, 441, 536, 536, 547, 547, 573, 573], "q = (1/2, 1/2, 0)": [64, 64, 75, 75, 82, 82, 103, 103, 127, 127, 161, 161, 168, 168, 190, 190, 222, 222, 231, 231, 257, 257, 290, 290, 301, 301, 339, 339, 344, 344, 356, 356, 366, 366, 378, 378, 389, 389, 407, 407, 446, 446, 534, 534, 542, 542, 578, 578], "q = (0, 0, 1/2)": [68, 68, 68, 68, 81, 81, 93, 93, 113, 113, 114, 114, 180, 180, 198, 198, 231, 231, 244, 244, 256, 256, 260, 260, 330, 330, 346, 346, 351, 351, 355, 355, 369, 369, 381, 381, 393, 393, 397, 397, 448, 448, 548, 548, 551, 551, 571, 571], "q = (1/2, 1/2, 1/2)": [71, 71, 89, 89, 94, 94, 101, 101, 111, 111, 120, 120, 172, 172, 208, 208, 213, 213, 225, 225, 248, 248, 287, 287, 321, 321, 344, 344, 353, 353, 356, 356, 363, 363, 377, 377, 392, 392, 408, 408, 449, 449, 553, 553, 558, 558, 564, 564], "q = (1/2, 0, 1/2)": [73, 73, 76, 76, 83, 83, 96, 96, 106, 106, 138, 138, 184, 184, 192, 192, 217, 217, 229, 229, 259, 259, 291, 291, 323, 323, 343, 343, 348, 348, 352, 352, 363, 363, 380, 380, 391, 391, 404, 404, 449, 449, 543, 543, 551, 551, 570, 570], "q = (0, 1/2, 1/2)": [77, 77, 81, 81, 87, 87, 88, 88, 102, 102, 138, 138, 174, 174, 179, 179, 215, 215, 248, 248, 252, 252, 274, 274, 324, 324, 347, 347, 350, 350, 363, 363, 365, 365, 373, 373, 398, 398, 404, 404, 451, 451, 553, 553, 555, 555, 570, 570]}, "dispersion_cm-1": {"(ζ, 0, 0)": {"ζ = 0": [0, 0, 0, 77, 84, 88, 102, 109, 112, 116, 157, 172, 176, 181, 187, 188, 227, 235, 238, 248, 253, 256, 281, 288, 309, 313, 339, 339, 340, 341, 357, 360, 364, 368, 376, 376, 381, 394, 399, 420, 422, 447, 536, 538, 553, 557, 561, 578], "ζ = 1/4*": [30, 32, 51, 81, 86, 89, 92, 106, 118, 131, 154, 169, 178, 179, 182, 184, 225, 226, 238, 238, 255, 272, 283, 292, 307, 312, 338, 338, 342, 342, 357, 358, 363, 365, 369, 370, 387, 395, 402, 411, 433, 445, 535, 540, 544, 556, 565, 577], "ζ = 1/2": [59, 59, 64, 64, 89, 89, 93, 93, 144, 144, 152, 152, 176, 176, 181, 181, 225, 225, 231, 231, 266, 266, 299, 299, 304, 304, 337, 337, 343, 343, 356, 356, 364, 364, 364, 364, 393, 393, 406, 406, 441, 441, 536, 536, 547, 547, 573, 573]}, "(0, ζ, 0)": {"ζ = 0": [0, 0, 0, 77, 84, 88, 102, 109, 113, 116, 157, 172, 176, 181, 187, 188, 227, 230, 238, 248, 253, 256, 259, 281, 311, 313, 333, 339, 341, 347, 360, 364, 367, 374, 376, 381, 394, 399, 400, 404, 420, 447, 533, 536, 538, 555, 557, 590], "ζ = 1/4*": [33, 34, 61, 81, 83, 93, 101, 105, 110, 117, 132, 150, 182, 189, 192, 195, 235, 235, 237, 242, 250, 255, 258, 271, 309, 314, 338, 342, 343, 345, 359, 362, 369, 370, 374, 384, 393, 397, 398, 401, 432, 448, 535, 538, 540, 551, 559, 591], "ζ = 1/2": [49, 58, 75, 78, 90, 90, 94, 96, 113, 119, 129, 132, 187, 188, 194, 201, 222, 240, 241, 246, 246, 254, 256, 264, 308, 315, 340, 343, 344, 345, 361, 362, 363, 371, 374, 381, 389, 398, 401, 402, 439, 449, 536, 542, 543, 545, 562, 592]}, "(0, 0, ζ)": {"ζ = 0": [0, 0, 0, 77, 84, 88, 102, 109, 112, 116, 157, 172, 176, 181, 187, 188, 227, 230, 239, 248, 253, 256, 259, 281, 309, 325, 333, 339, 340, 344, 357, 363, 368, 374, 376, 381, 389, 399, 400, 409, 422, 447, 533, 538, 553, 557, 561, 576], "ζ = 1/4*": [36, 40, 72, 74, 84, 91, 93, 100, 105, 113, 123, 146, 176, 184, 193, 195, 234, 235, 238, 251, 255, 255, 259, 265, 316, 329, 342, 342, 344, 347, 355, 361, 372, 373, 374, 388, 388, 398, 398, 399, 438, 447, 539, 543, 555, 555, 563, 575], "ζ = 1/2": [68, 68, 68, 68, 81, 81, 93, 93, 113, 113, 114, 114, 180, 180, 198, 198, 231, 231, 244, 244, 256, 256, 260, 260, 330, 330, 346, 346, 351, 351, 355, 355, 369, 369, 381, 381, 393, 393, 397, 397, 448, 448, 548, 548, 551, 551, 571, 571]}}, "density_of_states": {"bin_width_cm-1": 40, "percent_of_modes": [1, 6, 13, 5, 8, 7, 8, 4, 13, 14, 4, 4, 0, 8, 4]}, "mean_frequency_cm-1": 289, "mean_frequency_by_element_cm-1": {"Li": 319, "P": 411, "S": 237}, "debye_temperature_of_the_mean_frequency_K": 555, "widest_gap_cm-1": 82, "branch_groups": [{"branches": 42, "range_cm-1": [0, 451], "kinetic_energy_percent": {"S": 52, "Li": 42}}, {"branches": 6, "range_cm-1": [533, 592], "kinetic_energy_percent": {"P": 64, "S": 34}}], "zero_point_energy_meV_per_atom": 53.8, "vibrational_free_energy_meV_per_atom": {"50 K": 54, "100 K": 51, "200 K": 40, "298 K": 20, "600 K": -81, "1000 K": -271}, "vibrational_entropy_J_per_K_mol_atoms": {"50 K": 2.0, "100 K": 6.5, "200 K": 15.8, "298 K": 23.4, "600 K": 39.2, "1000 K": 51.5}, "isochoric_heat_capacity_J_per_K_mol_atoms": {"50 K": 4.0, "100 K": 9.5, "200 K": 17.3, "298 K": 20.7, "600 K": 23.7, "1000 K": 24.5}, "isochoric_specific_heat_at_298_K_J_per_g_K": 0.921, "mean_on_site_force_constant_N_per_m": {"Li": 45, "P": 379, "S": 148}, "rms_displacement_along_one_axis_at_298_K_Å": {"Li": 0.158, "P": 0.107, "S": 0.129}, "rms_displacement_along_one_axis_at_0_K_Å": {"Li": 0.096, "P": 0.049, "S": 0.059}, "rms_displacement_by_axis_at_298_K_Å": {"Li": {"a": 0.156, "b": 0.156, "c": 0.162}, "P": {"a": 0.108, "b": 0.105, "c": 0.107}, "S": {"a": 0.127, "b": 0.13, "c": 0.13}}}, "ground_state": {"method": "r²SCAN", "program": "dft", "energy_above_hull_meV_per_atom": 0, "magnetic_order": "none"}, "notes_on_the_results": {"notes": ["The zone's boundary is listed only where a wave doubles the cell. The softest mode there has 71% of its kinetic energy on S, 19% on P and 10% on Li, and moves the atoms mostly along a."]}, "run_times": {"this_property": ["r²SCAN single point (16 atoms, 64 k-points): 19 s on 4 vCPUs (AMD EPYC).", "r²SCAN single point, 118 runs: from 5 s (16 atoms, 64 k-points) to 16 s (32 atoms, 32 k-points) on 16 vCPUs (AMD EPYC), summing to 22 min.", "r²SCAN DFPT permittivity and Born charges with their ground state (16 atoms, 36 k-points, further k-points of its own for the field's response): 14 s on 16 vCPUs (AMD EPYC).", "phonopy, phonon spectrum and thermal properties from given force constants (16 atoms): 3 s on 4 vCPUs (AMD EPYC).", "phonopy, phonon density of states from given force constants (16 atoms): 2 s on 4 vCPUs (AMD EPYC).", "phonopy, phonon dispersion from given force constants (16 atoms): 2 s on 4 vCPUs (AMD EPYC).", "Together these used 5.9 vCPU-hours."]}}